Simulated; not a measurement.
{"formula": "Hf2(CN2)N2", "space_group": "P-3m1", "property": "point defect", "of": {"defect": "P on N's site", "site": ["N", "2c", 0, 0, 0.1524]}, "method": {"name": "r²SCAN supercell at one k-point, searched from several starting structures in PBEsol, corrected for its size, and set against HSE06's band edges", "program": "VASP 6.6.1, with our DFT code for the band edges and the permittivity, and pydefect 0.10.1 for the correction", "known_error": "This sort of defect wasn't checked systematically, but donors' levels deeper than 0.1 eV were 0.4 eV from measured ones on average, and anion vacancies' 0.6 eV; formation energies were 0.5 eV off for Schottky and Frenkel pairs, nearly all in halides, and a like calculation of neutral oxygen vacancies was 0.8 eV off."}, "notes": ["An electron that might trap itself beside it wasn't sought. Only the nearest neighbours are listed, so longer bonds may be left out.", "The remaining notes are on the crystal's structure and ground state.", "The gap in r²SCAN is typically 20 to 30% too narrow, by our tests."], "caution": "Some of these results are doubtful; see the notes after them.", "structure": {"cell": {"a": 3.515, "c": 8.04}, "sites": [["Hf", "2d", "1/3", "2/3", 0.3358], ["C", "1a", 0, 0, 0], ["N", "2c", 0, 0, 0.1524], ["N", "2d", "1/3", "2/3", 0.6057]], "relaxed_in": "r²SCAN", "starting_structure": "a calculated one, made by putting other elements into a structure from the Materials Project or the Crystallography Open Database and relaxing it with the learned potential PET-OMat"}, "values": {"stable_charges": null, "transition_levels": null, "formation_energy_with_fermi_level_at_valence_band_top_eV": null, "formation_energy_with_fermi_level_in_mid_gap_eV": null}, "ground_state": {"method": "r²SCAN", "program": "our DFT code", "energy_above_hull_meV_per_atom": 0, "magnetic_order": "none"}, "notes_on_the_results": {"notes": ["Charges from +2 to −4 were calculated, in a supercell of 63 atoms whose images lie 10.1 Å apart. There, at one mean-value k-point, away from Γ, VASP relaxed 22 defect structures with PBEsol, and then, with r²SCAN, the best at each charge that the defect held. A relaxation stops, often at its first step in the second functional, once it is predicted to gain under 4 meV more in the first or 8 meV in the second, and that gain is counted. One that runs out of steps may have up to 50 meV left. The size correction (after Kumagai and Oba) uses a static permittivity of 16.9 to 18.3 by axis. Of two sites it is on the one that is lowest at a charge of 0, by 1.38 eV in PBEsol. Its other charges were started only there, and on another site its levels may differ.", "The band edges are HSE06's, by our DFT code, 3.5 eV apart. Aligned by the mean electrostatic potential, HSE06's valence-band top lies 0.42 eV below r²SCAN's, and its conduction-band bottom 0.32 eV above r²SCAN's, whose gap is 2.81 eV with the supercell's settings. These values leave out spin–orbit coupling, which hardly changes the ground state's gap. Unless it is said below, a deep level stays put while those edges move, so its depth changes by that edge's shift.", "The defect's levels aren't settled, since the search for a trapped hole found only one that has at most a quarter of its orbital on any one atom, and whose depth this method can't give. Such a carrier can still be a small polaron that one atom shares with its neighbours. By r²SCAN or r²SCAN+rVV10, with the self-interaction taken out, most that we examined had over two thirds of their orbital on seven atoms.", "What follows is what came out all the same, and none of it is settled. As the Fermi level rises through the gap, the defect's charge goes from 0 to −2. (0/−2) lies 2.75 eV above the valence-band top and 0.79 eV below the conduction-band bottom. It takes more than one electron at once (negative U), and there the charge −1 lies 0.30 eV higher.", "At a charge of 0, it has 1 C at 1.58 Å, where N had 1 C at 1.23 Å. At a charge of −2, it has 1 C at 1.73 Å, where N had 1 C at 1.23 Å, and lies 0.3 Å off the site, and one C atom has moved 0.9 Å away from the defect's site.", "Formation energy, not settled: 3.88 eV with the Fermi level in mid-gap (3.88 eV at the valence-band top and 2.30 eV at the conduction-band bottom), with chemical potentials, counted from the elements at 0 K, of −1.41 eV for P and −0.23 eV for N, in equilibrium with elemental C, solid Hf₃N₄ from the Materials Project and solid HfPN₃ (structure by analogy). By these energies the crystal can't form from N₂ at 1000 K and 1 bar (−1.03 eV for N), so the growth that needs the least of that gas is taken, whether or not it is the best.", "At a charge of −2 the defect can capture a hole from the valence-band top, which frees 2.45 eV. Its luminescence isn't settled, since its levels aren't, so these numbers are only for information. The atoms then move, by 3.2 amu^½ Å in mass-weighted distance, and give 0.88 eV to phonons, so the emission peaks at 1.57 eV. Of that relaxation, 0.19 eV is the correction for the cell's size, mostly for the ions' polarisation beyond it. The motion and its forces are only those within the cell. By the forces that set off that motion, the phonons' mean energy is 68 meV, and so the Huang–Rhys factor is 13. That makes the band 0.58 eV wide at half its height in the cold, and 0.62 eV at 300 K. The two states' parabolas cross 0.70 eV up, which is the classical barrier to capture without light. Any error in HSE06's gap passes into these energies. This capture is at the level (−1/−2), 2.45 eV above the valence-band top and 1.09 eV below the conduction-band bottom. That isn't among the levels above, since the state at a charge of −1 misses being stable by 0.30 eV where it comes nearest. In that state, with one unpaired electron and 58% of the atoms' spin on one C and one N, it has 1 C at 1.67 Å, where N had 1 C at 1.23 Å, and one C atom has moved 0.7 Å away from the defect's site.", "These further numbers aren't settled. A state at a charge of +1 isn't counted, since a carrier might trap itself more deeply. If it is counted, then by r²SCAN's own states, at +2, +1, 0, −1, −2, −3 and −4, (+1/0) lies 0.07 eV above the valence-band top. A carrier in a wide orbital is counted from its band edge there, and moves with it from r²SCAN to HSE06. The energy of a hole in a wide orbital depends on the cell. At its one k-point, the perfect crystal's highest filled level lies 0.05 eV below the valence-band top. At a charge of +1 the search for a trapped hole found one that is bound by 0.47 eV, but only 24% of it lies on its leading atom. The distortion that traps the hole costs 0.59 eV, so that its light would peak at 2.48 eV."]}, "run_times": {"this_property": ["Our DFT code, r²SCAN single point (7 atoms, 144 k-points): 6 s on 4 vCPUs (AMD EPYC).", "Our DFT code, HSE06 single point with band energies (7 atoms, 144 k-points, bands at 1 k-point): 23 s on 16 vCPUs (AMD EPYC).", "Our DFT code, r²SCAN single point with band energies (7 atoms, 243 k-points, bands at 4 k-points): 6 s on 4 vCPUs (AMD EPYC).", "Our DFT code, r²SCAN DFPT Γ-point phonons, permittivity and Born charges with their ground state (7 atoms, 144 k-points, further k-points of its own for the field's response): 16 s on 16 vCPUs (AMD EPYC).", "pydefect, finite-size charge corrections, 32 runs: 2 to 5 s each on 4 vCPUs, summing to 86 s.", "Its runs, timed or not, include those on the perfect crystal, and any on an element, but not those behind its hull of competing phases."]}}